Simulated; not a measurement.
{"formula": "CeO2", "space_group": "Fm-3m", "property": "the optical frequencies, with the atoms that move in each", "method": {"name": "lattice dynamics at Γ, starting from the crystal as relaxed in HSE06", "program": "our DFT code", "run_in": "HSE06", "as_run": ["Our DFT code calculated the vibrations at Γ by perturbation theory in HSE06, for the relaxed crystal."], "in_general": "The harmonic frequencies at the zone centre of the primitive cell are calculated in the ground state's own method and magnetic order, for a metal or an insulator. They leave out the longitudinal shift, anharmonicity and the rest of the zone, so they can't show that a crystal is stable. Against 15 or more crystals' measurements, r²SCAN's and HSE06's highest frequency was typically 2 or 3% off, more if soft. Our DFT code gives the force constants, or VASP the forces on displaced atoms, from which our own scripts take them. The scripts impose the crystal's symmetry and the acoustic sum rule, and find the modes."}, "notes": ["Our DFT code calculated the vibrations at Γ by perturbation theory in HSE06, for the relaxed crystal."], "structure": {"cell": {"a": 5.394}, "sites": [["Ce", "4a", 0, 0, 0], ["O", "8c", 0.25, 0.25, 0.25]], "relaxed_in": "HSE06", "starting_structure": "a measured one from the Crystallography Open Database"}, "values": {"lowest_optical_vibration_at_Γ_in_cm⁻¹": 266, "highest_vibration_at_Γ_without_the_longitudinal_shift_in_cm⁻¹": 451}, "notes_on_the_results": {"notes": ["Optical vibrations at Γ in cm⁻¹, each with the element that has the largest share of its kinetic energy: 266 (×3, 81% O), 451 (×3, 100% O). In a polar crystal these are the transverse frequencies.", "Each element's frequency in cm⁻¹, if one of its atoms moved in every primitive cell, all in step, with the other atoms held, as a root mean square over sites and directions: Ce 115 and O 361. That leaves out the forces between an atom and its own copies, the nearest 3.8 Å away, so an atom that moved alone could be far faster. The root mean square of all the frequencies at Γ, with the three acoustic ones as zero, is 302 cm⁻¹."]}, "run_times": {"this_calculation": ["Our DFT code, HSE06 DFPT Γ-point phonons with their ground state (3 atoms, 7×7×7 k-mesh): 42 s on 16 vCPUs (Intel Xeon)."]}}